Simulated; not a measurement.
{"formula": "CsNaTlBr3", "space_group": "P2_1/m", "property": "band gap", "method": {"name": "HSE06, without phonons or spin–orbit coupling, but for the values that name the coupling", "program": "dft", "known_error": "In our tests on ten halides of Tl or Pb, HSE06 without spin–orbit coupling missed the measured gap by 0.3 eV on average, either way."}, "notes": ["HSE06's band edges were sought on its k-mesh, at points where the ground state's bands lie at or near their edges, and where its own levels pointed to a narrower gap. So a place that symmetry doesn't fix is usually taken from those bands, and is only rough.", "The change that spin–orbit coupling makes to the gap is from HSE06 made self-consistent with it.", "In our tests on five halides of Tl or Pb, HSE06's gap with the coupling was 0.4 to 1.0 eV narrower than the measured one.", "Coordinates of k are in the reciprocal axes of the conventional cell."], "caution": "The crystal's structure or ground state is in some doubt; see the notes after the results.", "structure": {"cell": {"a": 8.379, "b": 5.283, "c": 10.36, "beta": 113}, "sites": [["Cs", "2e", 0.1792, 0.25, 0.2573], ["Na", "2e", 0.1786, 0.25, 0.6336], ["Tl", "2e", 0.5985, 0.25, 0.1147], ["Br", "2e", 0.1511, 0.25, 0.8972], ["Br", "2e", 0.5513, 0.25, 0.7756], ["Br", "2e", 0.8096, 0.25, 0.4663]], "relaxed_in": "r²SCAN+rVV10", "starting_structure": "a calculated one from the Alexandria database"}, "values": {"band_gap_eV": 4.35, "gap_type": "indirect, but nearly direct", "valence_top_at": "near k = (0, 0.32, 0.5)", "conduction_bottom_at": "zone-boundary point k = (0.5, 0, −0.5)", "least_direct_gap_eV": 4.37, "least_direct_gap_at": "near k = (0, 0.3, 0.5)", "band_gap_with_spin_orbit_eV": 3.85, "gap_type_with_spin_orbit": "indirect", "least_direct_gap_with_spin_orbit_eV": 3.95}, "ground_state": {"method": "r²SCAN+rVV10", "program": "dft", "energy_above_hull_meV_per_atom": 60, "band_gap_eV": 3.85, "band_gap_with_spin_orbit_eV": 3.33, "magnetic_order": "none"}, "notes_on_the_results": {"notes": ["The remaining notes are on the crystal's structure and ground state.", "The crystal's relaxation moved far from the starting structure."]}, "run_times": {"this_property": ["HSE06 single point with band energies, 2 runs (12 atoms, 12 k-points): 8 s (bands at 4 k-points) and 27 s (bands at 8 k-points) on 16 vCPUs.", "HSE06+SOC single point with band energies (12 atoms, 12 k-points, bands at 4 k-points): 2.6 min on 16 vCPUs (Intel Xeon).", "Together these used 51 vCPU-minutes."]}}